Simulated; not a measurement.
{"formula": "Ag2CdGeTe2Se2", "space_group": "C2", "property": "refractive index and optical absorption", "method": {"name": "r²SCAN+rVV10 by independent particles, moved to HSE06's gap, without excitons, local fields, phonons or spin–orbit coupling", "program": "dft", "known_error": "In our tests on 54 crystals with direct gaps over 1.2 eV, it missed the refractive index measured below the gap by 3% on average, while Abbe numbers were about a quarter too high, and absorption near the edge was often only half the measured."}, "notes": ["The onsets share the error of HSE06's gap. In our tests on 80 compounds of Cu or Ag, HSE06 missed the measured gap by 0.35 eV on average, and was usually too narrow.", "The remaining notes are on the crystal's structure and ground state.", "The ground state's two gaps alone don't show whether spin–orbit coupling has inverted the bands.", "r²SCAN+rVV10 puts Cu's and Ag's filled d levels too high, so such a compound's gap is typically 0.6 to 1.1 eV too narrow, and can close.", "With spin–orbit coupling a gap in r²SCAN+rVV10 is usually too narrow, unless the bands are inverted, so it needn't be nearer the real one than the gap without."], "caution": "Some of these results are doubtful; see the notes after them.", "values": {"refractive_index_at_long_wavelengths": 3.06, "electronic_permittivity": 9.38, "refractive_index_at_589_nm": 3.21, "refractive_index_at_589_nm_by_polarisation": {"along b": 2.91, "along c": 2.92, "perpendicular to the bc plane": 3.73}, "birefringence_at_long_wavelengths": 0.178, "birefringence_at_589_nm": 0.825, "abbe_number": null, "onset_of_direct_absorption_at_1_per_μm_eV": 0.85, "onset_above_band_gap_eV": 0.05, "onset_of_direct_absorption_at_10_per_μm_eV": 1.74, "direct_absorption_at_589_nm_per_μm": 17, "efficiency_of_an_ideal_solar_cell_0.5_μm_thick_by_direct_absorption_percent": 24.7}, "structure": {"cell": {"a": 13.625, "b": 6.096, "c": 6.067, "beta": 115.02}, "sites": [["Ag", "4c", 0.2481, 0, 0.2837], ["Cd", "2a", 0, 0.5347, 0], ["Ge", "2b", 0, 0.0522, 0.5], ["Te", "4c", 0.1307, 0.7986, 0.8459], ["Se", "4c", 0.114, 0.2608, 0.3693]], "relaxed_in": "r²SCAN+rVV10", "starting_structure": "a calculated one from the Open Quantum Materials Database"}, "ground_state": {"method": "r²SCAN+rVV10", "program": "dft", "energy_above_hull_meV_per_atom": 34, "magnetic_order": "none"}, "notes_on_the_results": {"notes": ["Every transition is moved up by 0.47 eV, which makes the least direct gap 0.80 eV, as in HSE06. That is also its band gap.", "The transition across r²SCAN+rVV10's least direct gap, at Γ, is allowed: its Kane energy 2|p|²/m is 1.70 eV, as a mean over polarisations. Another strong transition lies only 0.05 eV higher, and isn't counted.", "Some polarisation reaches 1 per μm at 0.81 eV, and at 1.06 eV all of them do, a spread of 0.25 eV. The first polarisation lies nearly perpendicular to the ab plane and the last along a, 86° apart.", "Up to 8 eV, the mean ε₂, smoothed, has peaks of 5.6 at 2.3 eV and 9.6 at 4.9 eV.", "Light of 589 nm lies above the direct gap, so the index there is the real part of a complex one, which we haven't tested and which can change fast with the wavelength. The mean index doesn't rise from 656 nm to 486, where it is 3.29 and 2.86, so it has no Abbe number.", "Sunlight (AM1.5G) offers 54.6 mA/cm² above the band gap of 0.80 eV, of which a film 500 nm thick on a mirror, with no reflection at its front, absorbs 52.2. With only the radiative loss of a perfect absorber with that gap, a film's efficiency would be 24.7%. That is as uncertain as the absorption near the edge.", "The shift exceeds the gap that it corrects, so the strength of the absorption near the edge is uncertain. If p, d or f levels of Te form a band edge, spin–orbit coupling mixes them, which can shrink the spread between polarisations.", "Spin–orbit coupling, which is left out, narrows the least direct gap by 0.17 eV, and may move the onsets by as much."]}, "run_times": {"this_property": ["HSE06 single point with band energies (8 atoms, 75 k-points, bands at 2 k-points): 30 s on 16 vCPUs (AMD EPYC).", "HSE06 single point (8 atoms, 75 k-points): 60 s on 16 vCPUs (AMD EPYC).", "r²SCAN+rVV10 single point with independent-particle optics, 2 runs (8 atoms, 128 k-points): 45 s (1 k-point for the optics, 11 empty bands) and 18 min (41 empty bands) on 4 vCPUs (AMD EPYC).", "Together these used 99 vCPU-minutes."]}}